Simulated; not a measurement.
{"formula": "Cs3Y2ThS6", "space_group": "C2/m", "property": "relaxed structure and formation energy", "method": {"name": "r²SCAN+rVV10", "program": "our DFT code"}, "notes": ["A learned potential took the relaxation's first steps, and DFT finished it. No distortion of lower symmetry was looked for, except any that an order of spins or orbitals brings, so the crystal may be unstable against one.", "The values with spin–orbit coupling rest on a further run, with no atom moved. All the others leave it out. In our tests on ThN and ThTe, the coupling raised the formation energy by 0.01 eV per atom in our DFT code, but by 0.06 and 0.03 in VASP.", "The hull is built from a list of measured and predicted phases of these elements, in the same method. Most of those were relaxed by a learned potential and then loosely by DFT, which in a few left the potential's cell as it was.", "In our tests the cohesive energies of 22 transition metals missed by 0.4 eV per atom on average, and a compound carries its elements' errors in proportion.", "In our tests the cohesive energies of Th to Cm missed by up to 1 eV per atom.", "The states at the Fermi level are averaged over about 0.1 eV.", "A label such as Cs1 counts that element's sites, in the structure's order.", "The formation energy is relative to bcc Cs, hcp Y (ferromagnetic in r²SCAN+rVV10, unlike the real metal; the moments lower that metal by about 40 meV per Y atom), fcc Th and orthorhombic S₈.", "Our list of phases has no other structure of this formula, so none was compared.", "Thorium has no stable isotope, so this crystal is radioactive."], "values": {"formation_energy_eV_per_atom": -2.099, "energy_above_hull_meV_per_atom": 17, "cohesive_energy_eV_per_atom": 5.08, "band_gap_eV": 0.0, "states_at_fermi_level_per_eV_per_atom": 0.32, "unenhanced_sommerfeld_coefficient_mJ_per_K2_per_mol_of_atoms": 0.75, "density_g_per_cm3": 4.76, "volume_Å3_per_atom": 29.09, "magnetic_order": "none", "formation_energy_with_spin_orbit_eV_per_atom": -2.099, "band_gap_with_spin_orbit_eV": 0.0, "states_at_fermi_level_with_spin_orbit_per_eV_per_atom": 0.31, "dimensions_of_bonding": 3, "is_polar": false, "nearest_neighbours_Å": {"Y–S": 2.78, "Th–S": 2.81, "Cs–S": 3.44}, "neighbours": {"Cs1": "6 S (2 at 3.44 and 4 at 3.47 Å)", "Cs2": "6 S (2 at 3.44 and 4 at 3.47 Å)", "Y": "6 S at 2.78 Å [YS₆ octahedron, angles 85 to 94°]", "Th": "6 S at 2.81 Å [ThS₆ octahedron, angles 86 to 94°]", "S1": "2 Y at 2.78 Å, 1 Th at 2.81 Å and 3 Cs (1 at 3.44 and 2 at 3.47 Å)", "S2": "2 Y at 2.78 Å, 1 Th at 2.81 Å and 3 Cs (1 at 3.44 and 2 at 3.47 Å)"}, "lowest_mixture_of_other_formulas": [{"formula": "CsYS2", "space_group": "P6_3/mmc", "share_of_atoms": 0.667, "formation_energy_eV_per_atom": -2.181, "structure_is_by_analogy": true}, {"formula": "Cs2ThS3", "space_group": "C2/m", "share_of_atoms": 0.167, "formation_energy_eV_per_atom": -1.94, "structure_is_by_analogy": true}, {"formula": "CsTh2S3", "space_group": "P-3m1", "share_of_atoms": 0.167, "formation_energy_eV_per_atom": -2.031, "structure_is_from": "our own calculations"}], "energy_above_that_mixture_meV_per_atom": 17}, "structure": {"cell": {"a": 7.078, "b": 12.259, "c": 8.386, "beta": 106.34}, "sites": [["Cs", "2a", 0, 0, 0], ["Cs", "4g", 0, 0.3333, 0], ["Y", "4h", 0, 0.1666, 0.5], ["Th", "2d", 0, 0.5, 0.5], ["S", "4i", 0.225, 0, 0.6856], ["S", "8j", 0.2302, 0.3315, 0.6855]], "relaxed_in": "r²SCAN+rVV10", "before_relaxation": {"source": "a calculated one from the Alexandria database", "space_group": "C2/m", "cell": {"a": 7.152, "b": 12.389, "c": 8.446, "beta": 106.4}, "sites": [["Cs", "2a", 0, 0, 0], ["Cs", "4g", 0, 0.333, 0], ["Y", "4h", 0, 0.1666, 0.5], ["Th", "2d", 0, 0.5, 0.5], ["S", "4i", 0.226, 0, 0.6841], ["S", "8j", 0.229, 0.3323, 0.684]]}}, "notes_on_the_results": {"notes": ["Through its 6 S, Y shares edges with 3 Y and 3 Th. Through its 6 S, Th shares edges with 6 Y. That count leaves out Cs.", "No lower state came from starting with parallel spins.", "Its Fermi level lies about 0.5 eV above a gap of about 2.7 eV, with 1 electron between them for every 12 atoms."], "on_the_method": {"known_error": "On compounds with a large volume per atom in our tests, it missed measured formation enthalpies by 0.06 eV per atom and volumes by 1.7% on average. Its competing phases and elements may have used any of our builds. Put on one zero, their energies agreed within 0.13 meV per atom in nine of ten, but about one magnetic run in fifty ended in another state."}}, "run_times": {"relaxation_and_ground_state": ["The learned potential PET-MAD, first guess at the structure, which DFT may not use (12 atoms): 13 s on 4 vCPUs (AMD EPYC).", "Our DFT code, r²SCAN+rVV10 single point (12 atoms, 30 k-points, spin-polarised): 36 s on 4 vCPUs (Intel Xeon).", "Our DFT code, r²SCAN+rVV10 single point, 4 runs (12 atoms): from 8 s (100 k-points, light settings) to 13 s (240 k-points) on 16 vCPUs (Intel Xeon), summing to 46 s.", "Our DFT code, r²SCAN+rVV10 relaxation (12 atoms, 108 k-points, 5 steps): 15 s on 16 vCPUs (Intel Xeon).", "Our DFT code, r²SCAN+rVV10 single point with band energies (12 atoms, 180 k-points, bands at 217 k-points): 28 s on 16 vCPUs (Intel Xeon).", "Our DFT code, r²SCAN+rVV10 single point with density of states (12 atoms, 63 k-points, 504-point k-mesh for the density of states): 31 s on 16 vCPUs (Intel Xeon).", "Our DFT code, r²SCAN+rVV10+SOC single point with density of states (12 atoms, 63 k-points, 504-point k-mesh for the density of states): 56 s on 16 vCPUs (Intel Xeon).", "Together these used 50 vCPU-minutes."]}}